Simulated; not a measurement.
{"formula": "AlN", "space_group": "P6_3mc", "property": "an insulator's onset of absorption, refractive index and limiting solar efficiency", "method": {"name": "an absorption spectrum, starting from the crystal as relaxed in r²SCAN", "program": "dft", "settings": {"gap": "G0W0", "wavelength": 589, "thickness": 500}, "run_in": "r²SCAN", "by_quantity": ["optical gap: r²SCAN with independent particles and G₀W₀'s gap, where absorption reaches 1 per μm", "band gap: G₀W₀ from r²SCAN", "birefringence: r²SCAN with independent particles and G₀W₀'s gap, at 589 nm; in size", "birefringence: r²SCAN with independent particles and G₀W₀'s gap, at long wavelengths; in size", "electronic permittivity: r²SCAN with independent particles and G₀W₀'s gap; a mean over directions", "refractive index: r²SCAN with independent particles and G₀W₀'s gap, at 589 nm; a mean over directions", "refractive index: r²SCAN with independent particles and G₀W₀'s gap, at long wavelengths; a mean over directions"], "in_general": "Direct transitions are summed as independent particles, usually on r²SCAN's bands, and all are moved by one shift, to the chosen method's least direct gap. Excitons, local fields, phonons and spin–orbit coupling are left out. Abbe numbers are typically a quarter too high, and absorption near the edge is often only half the measured. The DFT code gives the shifted dielectric function and the gap's transitions, from few k-points, since it interpolates by k·p theory. Our own scripts work out the absorption, indices, Kane energy and a film's limiting efficiency under NREL's ASTM G173 spectrum.", "caveats": ["A shift to G₀W₀'s gap, with no excitons to draw the absorption back down, tends to make the index and its dispersion too low, most where the gap is wide."]}, "notes": ["A shift to G₀W₀'s gap, with no excitons to draw the absorption back down, tends to make the index and its dispersion too low, most where the gap is wide. Our tests of the index and the Abbe number were with HSE06's gap."], "values": {"photon_energy_at_which_absorption_reaches_1_per_μm_in_eV": 6.42, "height_of_the_onset_of_absorption_above_the_band_gap_in_eV": 0.06, "Kane_energy_of_the_transition_across_the_least_direct_gap_in_eV": 4.73, "spread_of_the_onset_of_absorption_between_polarisations_in_eV": 0.22, "absorption_coefficient_at_589_nm_in_per_μm": 0, "limiting_solar_efficiency_of_a_film_500_nm_thick_in_%": 0, "refractive_index_at_589_nm": 1.97, "refractive_index_at_589_nm_if_that_lies_below_the_direct_gap": 1.97, "long-wave_refractive_index_by_independent_particles": 1.94, "electronic_permittivity_by_independent_particles": 3.78, "birefringence_at_589_nm": 0.036, "birefringence_at_589_nm_if_that_lies_below_the_direct_gap": 0.036, "long-wave_birefringence_by_independent_particles": 0.033, "Abbe_number": 53.1, "band_gap_by_G₀W₀_to_which_the_spectrum_is_moved_in_eV": 6.36}, "structure": {"cell": {"a": 3.107, "c": 4.978}, "sites": [["Al", "2b", "1/3", "2/3", 0], ["N", "2b", "1/3", "2/3", 0.3816]], "relaxed_in": "r²SCAN", "starting_structure": "a measured one from the Crystallography Open Database"}, "notes_on_the_results": {"notes": ["Optical spectrum by independent particles, in the DFT code with r²SCAN, without excitons, local fields, phonons or spin–orbit coupling. Every transition is moved up by 1.48 eV, which makes the least direct gap the same as in G₀W₀ from r²SCAN, 6.36 eV. That is also its band gap.", "The transition across r²SCAN's least direct gap, at Γ, is allowed: its Kane energy 2|p|²/m is 4.73 eV, as a mean over polarisations (0.00 across c and 14 along c).", "Averaged over polarisations, absorption reaches 1 per μm (10⁴ cm⁻¹) at 6.42 eV, which is 0.06 eV above the band gap of 6.36 eV, and 10 per μm at 7.11 eV. At 589 nm (2.10 eV) there is none.", "Some polarisation reaches 1 per μm at 6.37 eV, and at 6.59 eV all of them do, a spread of 0.22 eV. By axis, it is first reached at 6.59 eV across c and 6.37 eV along c.", "Up to 13 eV, the mean ε₂ has a peak of 7.7 at 9.8 eV.", "With the ions held, the mean permittivity is 3.78 in the static limit, for a long-wave index of 1.94 and a birefringence of 0.033. At 589 nm the mean refractive index is 1.97 (1.96 across c and 1.99 along c), with a birefringence of 0.036. The mean index rises by 0.0183 from 656 to 486 nm, for an Abbe number of 53.1.", "So wide a gap takes little sunlight: a film 500 nm thick would have a limiting efficiency of 0.0%."]}, "run_times": {"this_calculation": ["G₀W₀@r²SCAN quasiparticle energies with their ground state, 6 runs (4 atoms): from 6 s (18 k-points, 102 bands, 100 eV screening cutoff) to 26 min (18 k-points, 1,405 bands, 600 eV screening cutoff) on 4 vCPUs (Intel Xeon), summing to 41 min.", "r²SCAN single point with band energies (4 atoms, 320 k-points, bands at 26 k-points): 3 s on 4 vCPUs (Intel Xeon).", "r²SCAN single point with independent-particle optics, 2 runs (4 atoms, 486 k-points): 8 s (1 k-point for the optics, 8 empty bands) and 16 s (11 empty bands) on 4 vCPUs (Intel Xeon).", "Together these used 2.8 vCPU-hours."]}}